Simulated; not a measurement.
{"formula": "AgAlS2", "space_group": "I-42d", "property": "vacancy", "of": {"defect": "Ag vacancy", "charge": 0}, "method": {"name": "r²SCAN supercell, relaxed in a fixed cell", "program": "dft", "known_error": "In 25 pure metals the vacancy's energy was 0.3 eV from the measured one on average and up to 1.1 eV off, and five vacancies other than O's in compounds with a gap were 0.2 to 1.1 eV too low; no alloy or metallic compound was checked, and of magnetic compounds only two oxides, whose O vacancies were 0.3 and 0.9 eV too high."}, "notes": ["It is in a supercell of 64 atoms that repeats every 11.5 Å.", "In the compound the chemical potential of Ag is at most its element's, and wherever it is lower, the vacancy costs less by as much.", "This functional tends to spread holes that may really be localised, with a distortion and a deep level, and no starting structure was made to localise one.", "Only the neutral defect was calculated, though in a crystal with a gap a charged one may cost less.", "The remaining notes are on the crystal's structure and ground state.", "r²SCAN puts Cu's and Ag's filled d levels too high, so such a compound's gap is typically 0.6 to 1.1 eV too narrow, and can close."], "values": {"formation_energy_with_its_atom_put_in_its_element_eV": 1.33, "element_as": "fcc Ag (space group Fm-3m)", "change_of_net_moment_muB": null}, "structure": {"cell": {"a": 5.731, "c": 10.342}, "sites": [["Ag", "4a", 0, 0, 0], ["Al", "4b", 0, 0, 0.5], ["S", "8d", 0.2952, 0.25, 0.125]], "relaxed_in": "r²SCAN", "starting_structure": "a measured one from the Crystallography Open Database"}, "ground_state": {"method": "r²SCAN", "program": "dft", "energy_above_hull_meV_per_atom": 0, "magnetic_order": "none"}, "notes_on_the_results": {"notes": ["With no atom moved, it would take 1.51 eV in a run without spin, and perhaps less with spin.", "Relaxing moves the nearest atoms: 4 S by 0.12 Å inwards on average.", "It has no moment in this cell, where both spins share an odd number of electrons equally, though a lone vacancy would have at least one unpaired. The crystal's gap in r²SCAN is 2.51 eV, and the vacancy leaves 1.0 holes in the valence band or near it.", "A learned potential (PET-OMat) gave DFT its first guess, and found no other low minimum by pushing the atoms around this vacancy."]}, "run_times": {"this_property": ["The learned potential PET-OMat, relaxations of a supercell with a vacancy (63 atoms, 1 defect position): 21 s on 16 vCPUs (Intel Xeon).", "r²SCAN relaxation in a fixed cell, 2 runs (9 k-points): 54 s (64 atoms, 4 steps) and 2.1 min (63 atoms, 3 steps) on 16 vCPUs (AMD EPYC).", "r²SCAN single point, 4 runs (63 atoms): from 19 s (9 k-points) to 66 s (16 k-points) on 16 vCPUs (AMD EPYC), summing to 3.2 min.", "r²SCAN single point, 2 runs (8 atoms): 2 s (72 k-points) and 3 s (128 k-points) on 4 vCPUs (AMD EPYC).", "Together these used 1.7 vCPU-hours.", "Its runs, timed or not, include those on the perfect crystal, but not any shared ones behind its element's energy."]}}